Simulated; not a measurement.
{"formula": "Sr5In5Si", "space_group": "P-6m2", "property": "relaxed structure and formation energy", "method": {"name": "r²SCAN", "program": "dft", "known_error": "On alloys and other crystals with few anions or none in our tests, it missed measured formation enthalpies by 0.05 eV per atom and volumes by 1.5% on average. Its competing phases and elements may have used any of our builds. Put on one zero, their energies agreed within 0.13 meV per atom in nine of ten, but about one magnetic run in fifty ended in another state."}, "notes": ["The hull is built from a list of measured and predicted phases of these elements, in the same method. Most of those were relaxed by a learned potential and then loosely by DFT, which in a few left the potential's cell as it was.", "The states at the Fermi level are averaged over about 0.1 eV.", "A label such as Sr1 counts that element's sites, in the structure's order.", "The formation energy is relative to fcc Sr (ferromagnetic in r²SCAN, unlike the real metal; the moments lower that metal by about 8 meV per Sr atom), tetragonal In and diamond Si.", "Our list of phases has no other structure of this formula, so none was compared."], "values": {"formation_energy_eV_per_atom": -0.431, "energy_above_hull_meV_per_atom": 145, "cohesive_energy_eV_per_atom": 2.76, "band_gap_eV": 0.0, "states_at_fermi_level_per_eV_per_atom": 0.43, "unenhanced_sommerfeld_coefficient_mJ_per_K2_per_mol_of_atoms": 1.02, "density_g_per_cm3": 4.92, "volume_Å3_per_atom": 31.89, "magnetic_order": "none", "dimensions_of_bonding": 3, "is_polar": false, "nearest_neighbours_Å": {"In–In": 2.91, "Sr–In": 3.21, "Sr–Si": 3.47}, "neighbours": {"Sr1": "2 In at 3.21 Å, 3 Si at 3.47 Å and 6 Sr at 4.05 Å", "Sr2": "9 In (3 at 3.48 and 6 at 3.67 Å), 1 Si at 3.49 Å and 3 Sr at 3.75 Å", "Sr3": "6 In (3 at 3.66 and 3 at 3.90 Å), 7 Sr (3 at 3.75, 3 at 4.05 and 1 at 4.15 Å) and 3 Si at 4.05 Å", "In1": "3 In at 2.98 Å and 7 Sr (1 at 3.21, 3 at 3.48 and 3 at 3.66 Å)", "In2": "6 In (2 at 2.91, 2 at 2.98 and 2 at 3.11 Å) and 6 Sr (4 at 3.67 and 2 at 3.90 Å) [icosahedron]", "Si": "5 Sr (3 at 3.47 and 2 at 3.49 Å) [trigonal bipyramid; 6 more Sr at 4.05 Å]"}, "lowest_mixture_of_other_formulas": [{"formula": "SrIn", "space_group": "Fdd2", "share_of_atoms": 0.545, "formation_energy_eV_per_atom": -0.564, "structure_is_from": "the Materials Project"}, {"formula": "SrIn2", "space_group": "P6_3/mmc", "share_of_atoms": 0.273, "formation_energy_eV_per_atom": -0.621, "structure_is_from": "the Materials Project"}, {"formula": "SrSi", "space_group": "Cmcm", "share_of_atoms": 0.182, "formation_energy_eV_per_atom": -0.547, "structure_is_from": "the Materials Project"}], "energy_above_that_mixture_meV_per_atom": 145}, "structure": {"cell": {"a": 6.016, "c": 11.193}, "sites": [["Sr", "1a", 0, 0, 0], ["Sr", "2h", "1/3", "2/3", 0.312], ["Sr", "2i", "2/3", "1/3", 0.1853], ["In", "2g", 0, 0, 0.287], ["In", "3k", 0.8279, 0.1721, 0.5], ["Si", "1c", "1/3", "2/3", 0]], "relaxed_in": "r²SCAN", "before_relaxation": {"source": "a guess, made by putting other elements into a known structure and scaling its cell", "space_group": "P-6m2", "cell": {"a": 6.007, "c": 11.077}, "sites": [["Sr", "1a", 0, 0, 0], ["Sr", "2h", "1/3", "2/3", 0.3206], ["Sr", "2i", "2/3", "1/3", 0.1913], ["In", "2g", 0, 0, 0.3066], ["In", "3k", 0.8265, 0.1735, 0.5], ["Si", "1c", "1/3", "2/3", 0]]}}, "notes_on_the_results": {"notes": ["DFT reaches this structure both by itself and after a learned potential has taken the relaxation's first steps. No distortion of lower symmetry was looked for, except any that an order of spins or orbitals brings, so the crystal may be unstable against one.", "No moments survive from a start with parallel spins."]}, "run_times": {"relaxation_and_ground_state": ["The learned potential PET-MAD, first guess at the structure, which DFT may not use (11 atoms): 13 s on 4 vCPUs (AMD EPYC).", "r²SCAN single point, 5 runs (11 atoms): from 12 s (144 k-points, light settings) to 26 s (32 k-points, spin-polarised) on 4 vCPUs (AMD EPYC), summing to 1.8 min.", "r²SCAN relaxation, 2 runs (11 atoms): 10 s (144 k-points, 5 steps) and 17 s (320 k-points, 6 steps) on 16 vCPUs (AMD EPYC).", "r²SCAN relaxation (11 atoms, 75 k-points, 5 steps): 21 s on 4 vCPUs (AMD EPYC).", "r²SCAN single point with band energies (11 atoms, 196 k-points, bands at 84 k-points): 15 s on 16 vCPUs (AMD EPYC).", "Together these used 21 vCPU-minutes."]}}